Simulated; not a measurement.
{"formula": "MgNiPdO4", "space_group": "Imma", "property": "lattice thermal conductivity", "of": {"temperature_K": 600}, "method": {"name": "the phonons' Boltzmann equation with three-phonon, four-phonon and isotope scattering but none by spins, and wave-like tunnelling between branches, on forces from r²SCAN+U", "program": "The DFT code, phono3py 4.13 and FourPhonon 1.3, with our own scripts for the force constants", "known_error": "In our test of r²SCAN near 300 K on 44 crystals that are bonded in three dimensions, it lay typically 13% above single crystals' measured values and 50% above polycrystals', and one in ten was off by a factor of 2. None of those was a metal or a magnet, or held hydrogen."}, "notes": ["Ni and Pd are ordered here on sites with like surroundings, over which a real sample may mix them at random. The conductivity is the ordered model's. Scattering by disorder is left out, so the disordered alloy's may be several times lower, above all where it mixes unlike masses.", "The conductivity is a mean over directions, for the perfect lattice as it is at 0 K, whether or not that survives to this temperature.", "The forces are those of the antiferromagnetic state that was calculated, at 0 K. Heat that the spins carry is left out, and so is their scattering of phonons. That scattering would lower the lattice's part, above all where the spins are disordered. In our test at 300 K, MnF₂, MnO and MnTe, and NiO and Fe₂O₃ with a U, came out at 0.7 to 1.4 times their measured conductivities, but Cr₂O₃ at 3.4 times.", "The strongest bonds set the cubic forces' share, which says little of a loosely held atom.", "The carriers' medians are weighted by the heat that each mode carries, and that of the free path needn't be the product of the other two. These medians follow whichever modes still carry the heat, so more scattering can raise them.", "Branches are counted from the lowest at each wavevector.", "The phonons' mesh has 630 wavevectors, and a listed mode's share of the heat is that of all its equivalent wavevectors together. The modes nearest Γ also stand for the longer waves that the mesh misses, so their shares, and those of the lowest frequencies, depend on the mesh.", "Tunnelling between branches is in the conductivity, and is left out of the shares of the heat and of the medians.", "An element's sites are numbered in the order in which the structure lists them.", "The heat capacity and the diffusivity too are the vibrations' alone.", "Wavevectors q are in the reciprocal axes of the conventional cell.", "The remaining notes are on the crystal's structure and ground state.", "In our tests on oxides of divalent Mn or Ni, the gap in r²SCAN with a U was mostly too narrow, by up to 1.8 eV.", "r²SCAN+U can choose the wrong magnetic order, or give one to a crystal that really has none."], "caution": "Some of these results are doubtful; see the notes after them.", "values": {"conductivity_W_per_m_K": 15, "conductivity_by_axis_W_per_m_K": {"a": 13, "b": 19, "c": 13}, "isotopically_pure_conductivity_W_per_m_K": 15, "conductivity_in_100_nm_grains_W_per_m_K": 8.0, "conductivity_by_axis_within_one_100_nm_grain_W_per_m_K": {"a": 7.3, "b": 10, "c": 6.6}, "frequency_below_which_heat_is_carried_in_100_nm_grains_cm-1": {"50%": 97, "90%": 238}, "percent_of_heat_by_the_lowest_three_branches_in_100_nm_grains": 75, "lattice_thermal_diffusivity_mm2_per_s": 4.3, "isochoric_heat_capacity_MJ_per_m3_K": 3.51, "heat_carriers": {"median_free_path_nm": 83, "median_speed_km_per_s": 3.6, "median_lifetime_ps": 19, "percent_of_heat_capacity_that_carries_half_the_heat": 0.57}, "frequency_below_which_heat_is_carried_cm-1": {"50%": 68, "90%": 175}, "percent_of_heat_by_frequency_cm-1": {"0 to 50": 30, "50 to 75": 23, "75 to 100": 19, "100 to 125": 10, "125 to 150": 5, "150 to 175": 2, "175 to 200": 3, "200 to 225": 1, "225 to 250": 1, "over 250": 5}, "percent_of_heat_by_branch": {"1": 24, "2": 39, "3": 23, "4": 2, "5": 2, "6": 3, "7 to 42": 8}, "modes_that_carry_the_most_heat": [{"branch": 3, "at": "q = (0, 1/7, 0)", "equivalent_wavevectors": 2, "frequency_cm-1": 58, "speed_km_per_s": 7.2, "lifetime_ps": 51, "percent_of_heat": 3.2}, {"branch": 2, "at": "q = (0, 1/7, 0)", "equivalent_wavevectors": 2, "frequency_cm-1": 30, "speed_km_per_s": 3.8, "lifetime_ps": 160, "percent_of_heat": 2.8}, {"branch": 2, "at": "q = (0, 0, 1/5)", "equivalent_wavevectors": 2, "frequency_cm-1": 30, "speed_km_per_s": 3.8, "lifetime_ps": 160, "percent_of_heat": 2.6}, {"branch": 3, "at": "q = (1/9, 0, 0)", "equivalent_wavevectors": 2, "frequency_cm-1": 41, "speed_km_per_s": 6.4, "lifetime_ps": 72, "percent_of_heat": 2.6}, {"branch": 2, "at": "q = (1/9, 1/7, 0)", "equivalent_wavevectors": 4, "frequency_cm-1": 38, "speed_km_per_s": 4.0, "lifetime_ps": 84, "percent_of_heat": 2.5}, {"branch": 2, "at": "q = (1/9, 1/7, 1/5)", "equivalent_wavevectors": 8, "frequency_cm-1": 48, "speed_km_per_s": 3.8, "lifetime_ps": 50, "percent_of_heat": 2.5}, {"branch": 3, "at": "q = (1/9, 1/7, 1/5)", "equivalent_wavevectors": 8, "frequency_cm-1": 85, "speed_km_per_s": 6.3, "lifetime_ps": 17, "percent_of_heat": 2.2}, {"branch": 3, "at": "q = (0, 1/7, 1/5)", "equivalent_wavevectors": 4, "frequency_cm-1": 77, "speed_km_per_s": 6.8, "lifetime_ps": 24, "percent_of_heat": 2.2}], "heat_capacity_weighted_anharmonic_linewidth_percent_of_frequency": 1.7, "cubic_forces_at_classical_thermal_displacements_percent_of_harmonic": 22, "four_phonon_percent_of_heat_carrying_phonons_scattering": 7, "tunnelling_percent_of_conductivity": 3}, "structure": {"cell": {"a": 5.896, "b": 6.024, "c": 8.585}, "sites": [["Mg", "4e", 0, 0.25, 0.6405], ["Ni", "4c", 0.25, 0.25, 0.25], ["Pd", "4a", 0, 0, 0], ["O", "8h", 0, 0.0179, 0.2331], ["O", "8i", 0.2276, 0.25, 0.0038]], "relaxed_in": "r²SCAN+U (U = 2.4 eV on Ni)", "starting_structure": "a calculated one from the Alexandria database"}, "ground_state": {"method": "r²SCAN+U", "program": "dft", "energy_above_hull_meV_per_atom": 10, "magnetic_order": "antiferromagnetic"}, "notes_on_the_results": {"notes": ["The force constants were fitted to the forces in 50 randomly displaced supercells, without the long-range forces of Born charges, which couldn't be calculated.", "The conductivity would be 7% higher without four-phonon scattering, and unchanged in the relaxation-time approximation.", "Our own correction for the longest sound waves, which phono3py's mesh samples poorly, gives 15% of the conductivity.", "The grains' walls are taken to scatter every phonon. The conductivity in grains includes 0.42 W/(m K) of tunnelling, which was calculated again with the walls' scattering added to the modes' widths. The values by axis within one grain include tunnelling.", "By the fitted force constants, the lowest optical mode at Γ is 156 cm⁻¹, with 73% of its kinetic energy on Ni, 16% on Pd and 10% on O; and the lowest mode of the waves that double the cell, at q = (1/2, 0, 1/2), is 83 cm⁻¹, with 53% of its kinetic energy on Pd, 25% on O (13% on O1 and 12% on O2) and 16% on Ni. A mode can be low because its atoms are heavy, so these shares needn't show which atom is held most loosely.", "A separate calculation of its harmonic spectrum, by frozen waves, found no imaginary mode at its own wavevectors."]}, "run_times": {"this_property": ["Drawing of randomly displaced supercells: 3 s on 4 vCPUs (AMD EPYC).", "r²SCAN+U single point, 54 runs (spin-polarised): from 74 s (84 atoms, 18 k-points) to 16 min (140 atoms, 48 k-points) on 16 vCPUs, summing to 4.3 h.", "PBEsol+U single point, 2 runs (28 atoms, 36 k-points, spin-polarised): 35 to 44 s each on 4 vCPUs (Intel Xeon).", "PBEsol+U single point, 2 runs (28 atoms, spin-polarised): 17 s (144 k-points) and 27 s (192 k-points) on 16 vCPUs.", "PBEsol+U search for the lowest filling of the orbitals (28 atoms, 8 k-points, spin-polarised, light settings): 39 s on 4 vCPUs (Intel Xeon).", "PBEsol+U relaxation (28 atoms, 72 k-points, spin-polarised, 6 steps): 18 s on 16 vCPUs (AMD EPYC).", "PBEsol+U single point with band energies, 3 runs (28 atoms, 144 k-points, spin-polarised): from 17 s (bands at 30 k-points) to 85 s (bands at 108 k-points) on 16 vCPUs, summing to 2.0 min.", "phono3py and FourPhonon, phonon Boltzmann transport with three-phonon scattering and randomly sampled four-phonon processes, after a fit of force constants to given forces (14 atoms, 630 three-phonon q-points): 6.2 min on 16 vCPUs (AMD EPYC).", "Together these used 72 vCPU-hours."]}}